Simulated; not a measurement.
{"formula": "YMgGa4", "space_group": "Immm", "property": "electric field gradients and quadrupole couplings", "method": {"name": "r²SCAN", "program": "dft", "known_error": "In our tests on 74 crystals, 83 quadrupole couplings of various elements lay typically 10% from the measured ones, and within 25% four times in five, though small ones can be far off."}, "notes": ["The gradients are for atoms at rest. Vzz is the tensor's principal value of largest size. A coupling is the size of eQVzz/h, for the isotope's tabulated quadrupole moment Q (Stone, IAEA, INDC(NDS)-0833, 2021)."], "caution": "Some of these results are doubtful; see the notes after them.", "structure": {"cell": {"a": 4.296, "b": 6.704, "c": 7.954}, "sites": [["Y", "2a", 0, 0, 0], ["Mg", "2d", 0.5, 0, 0.5], ["Ga", "8l", 0, 0.2074, 0.336]], "relaxed_in": "r²SCAN", "starting_structure": "a calculated one from the Alexandria database"}, "values": {"sites": {"Y": {"Vzz_1e21_V_per_m2": 2.9, "asymmetry": 0.49}, "Mg": {"Vzz_1e21_V_per_m2": 1.63, "asymmetry": 0.04, "isotope": "25Mg", "quadrupole_coupling_size_MHz": 7.85, "highest_NQR_line_MHz": 2.35}, "Ga": {"Vzz_1e21_V_per_m2": 3.74, "asymmetry": 0.27, "Vzz_axis": "at 56° to its shortest bond (to Ga)", "isotope": "69Ga", "quadrupole_coupling_size_MHz": 15.5, "highest_NQR_line_MHz": 7.83}}}, "ground_state": {"method": "r²SCAN", "program": "dft", "energy_above_hull_meV_per_atom": 28, "magnetic_order": "none"}, "notes_on_the_results": {"notes": ["By Löwdin's projections, Ga's p orbital along the axis of Vzz holds 0.75 electrons, and the two across it 0.82 each on average. These counts move charge from anions to cations, so they compare only between sites with like neighbours, and to about 0.03 electron. In our tests an imbalance of under 0.2 electron followed the gradient poorly.", "At Y and Mg, a coarser mesh of k-points may change the gradient by up to a quarter, or by 0.04 × 10²¹ V/m² where it is small.", "The remaining notes are on the crystal's structure and ground state.", "Another structure of this formula, one from OQMD in space group P-6m2, lies 5 meV per atom below the crystal."]}, "run_times": {"this_property": ["r²SCAN single point with electric field gradients, 2 runs (6 atoms): 9 s (1,728 k-points) and 15 s (3,600 k-points) on 16 vCPUs (AMD EPYC).", "r²SCAN single point (6 atoms, 768 k-points): 19 s on 4 vCPUs (AMD EPYC).", "Together these used 7.7 vCPU-minutes."]}}